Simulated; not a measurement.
{"formula": "Cs2GeTe3", "space_group": "C2/m", "property": "Bader charges", "method": {"name": "r²SCAN+rVV10, with Bader's analysis of the density", "program": "our DFT code", "known_error": "In our tests on over 100 crystals, our DFT code's and VASP's mean charges of an element differed by 0.01 e in the median, and by about 0.3 e at most, in perchlorates, where our DFT code's match a calculation with all the electrons."}, "notes": ["Sites are numbered by element in the order of the structure's list, and are given only where an element's atoms differ by 0.05 e or more.", "A Bader charge is not an oxidation state: in a salt it's usually smaller, and in an alloy it also counts how the atoms share the space.", "Our own script averages the atoms' charges, and gives any maximum of the density on a bond between two like atoms of a non-metal or metalloid to those atoms.", "The values leave out spin–orbit coupling.", "The remaining notes are on the crystal's structure and ground state.", "Without spin–orbit coupling, a narrow gap in r²SCAN+rVV10 of a compound of Sb, Te, Hg or Tl can be too wide as well as too narrow."], "structure": {"cell": {"a": 14.69, "b": 7.799, "c": 10.816, "beta": 121.53}, "sites": [["Cs", "4i", 0.0936, 0, 0.367], ["Cs", "4i", 0.2975, 0, 0.1671], ["Ge", "4i", 0.3848, 0, 0.8127], ["Te", "4g", 0, 0.2516, 0], ["Te", "4i", 0.1974, 0, 0.7666], ["Te", "4i", 0.4017, 0, 0.5915]], "relaxed_in": "r²SCAN+rVV10", "starting_structure": "a calculated one, made by putting other elements into a structure from the Materials Project or the Crystallography Open Database and relaxing it with the learned potential PET-OMat"}, "values": {"mean_charges_e": {"Cs": 0.78, "Ge": 0.47, "Te": -0.68}, "charges_of_unlike_sites_e": {"Te1": -0.55, "Te2": -0.77, "Te3": -0.72}, "mean_basin_volumes_Å3": {"Cs": 41.5, "Ge": 20.6, "Te": 53.4}}, "ground_state": {"method": "r²SCAN+rVV10", "program": "our DFT code", "energy_above_hull_meV_per_atom": 14, "magnetic_order": "none"}, "run_times": {"this_property": ["Our DFT code, r²SCAN+rVV10 single point with Bader charges (12 atoms, 72 k-points): 21 s on 16 vCPUs (Intel Xeon)."]}}